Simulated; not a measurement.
{"formula": "Ti2AuAl", "space_group": "P4/mmm", "property": "Bader charges", "method": {"name": "r²SCAN, with Bader's analysis of the density", "program": "our DFT code", "known_error": "In our tests on over 100 crystals, our DFT code's and VASP's mean charges of an element differed by 0.01 e in the median, and by about 0.3 e at most, in perchlorates, where our DFT code's match a calculation with all the electrons."}, "notes": ["A Bader charge is not an oxidation state: in a salt it's usually smaller, and in an alloy it also counts how the atoms share the space.", "Our own script averages the atoms' charges, and gives any maximum of the density on a bond between two like atoms of a non-metal or metalloid to those atoms.", "Electrons between the atoms, as in an electride, count as an atom's unless the density has a maximum there.", "The values leave out spin–orbit coupling.", "The remaining notes are on the crystal's structure and ground state.", "r²SCAN can give a metal moments that are too large, or that the real one lacks, and can choose the wrong order."], "caution": "The crystal's structure or ground state is in some doubt; see the notes after the results.", "structure": {"cell": {"a": 3.929, "c": 4.231}, "sites": [["Ti", "2e", 0, 0.5, 0.5], ["Au", "1a", 0, 0, 0], ["Al", "1c", 0.5, 0.5, 0]], "relaxed_in": "r²SCAN", "starting_structure": "a calculated one from the Open Quantum Materials Database"}, "values": {"mean_charges_e": {"Ti": 1.08, "Au": -2.48, "Al": 0.32}, "mean_basin_volumes_Å3": {"Ti": 11.8, "Au": 27.8, "Al": 14.1}}, "ground_state": {"method": "r²SCAN", "program": "our DFT code", "energy_above_hull_meV_per_atom": 0, "magnetic_order": "ferromagnetic", "kind_of_order_is_decided_in_this_method": false}, "notes_on_the_results": {"notes": ["The remaining notes are on the crystal's structure and ground state.", "The magnetic order is undecided, since the lowest states are too close to rank with confidence."]}, "run_times": {"this_property": ["Our DFT code, r²SCAN single point with Bader charges (4 atoms, 3,456 k-points, spin-polarised): 59 s on 4 vCPUs (AMD EPYC)."]}}